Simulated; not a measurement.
{"formula": "RbKTl2O2", "space_group": "Cm", "property": "relaxed structure and formation energy", "method": {"name": "r²SCAN", "program": "our DFT code", "known_error": "On oxides and halides in our tests, it missed measured formation enthalpies by 0.07 eV per atom and volumes by 1% on average. Its competing phases and elements may have used any of our builds. Put on one zero, their energies agreed within 0.13 meV per atom in nine of ten, but about one magnetic run in fifty ended in another state."}, "notes": ["A learned potential took the relaxation's first steps, and DFT finished it. No distortion of lower symmetry was looked for, except any that an order of spins or orbitals brings, so the crystal may be unstable against one.", "The values with spin–orbit coupling rest on a further run, with no atom moved. All the others leave it out. In our tests on six compounds, our DFT code and VASP differed by 0.01 eV per atom on average in the coupling's effect on the formation energy.", "The hull is built from a list of measured and predicted phases of these elements, in the same method. Most of those were relaxed by a learned potential and then loosely by DFT, which in a few left the potential's cell as it was.", "Without spin–orbit coupling, which lowers free atoms of Tl, Pb, Bi and Po, the cohesive energy is too high.", "A label such as Tl1 counts that element's sites, in the structure's order.", "The formation energy is relative to bcc Rb, bcc K, hcp Tl and O₂ molecules.", "Our list of phases has no other structure of this formula, so none was compared.", "The gap in r²SCAN is typically 20 to 30% too narrow, by our tests."], "structure": {"cell": {"a": 13.361, "b": 3.657, "c": 6.336, "beta": 106.65}, "sites": [["Rb", "2a", 0, 0, 0], ["K", "2a", 0.2564, 0, 0.6928], ["Tl", "2a", 0.48, 0, 0.491], ["Tl", "2a", 0.7635, 0, 0.1929], ["O", "2a", 0.3709, 0, 0.1298], ["O", "2a", 0.871, 0, 0.556]], "relaxed_in": "r²SCAN", "before_relaxation": {"source": "a calculated one from the Open Quantum Materials Database", "space_group": "Cm", "cell": {"a": 13.057, "b": 3.687, "c": 6.371, "beta": 107.35}, "sites": [["Rb", "2a", 0, 0, 0], ["K", "2a", 0.2531, 0, 0.6863], ["Tl", "2a", 0.4845, 0, 0.4907], ["Tl", "2a", 0.759, 0, 0.1908], ["O", "2a", 0.3685, 0, 0.1244], ["O", "2a", 0.873, 0, 0.5582]]}}, "values": {"formation_energy_eV_per_atom": -1.087, "energy_above_hull_meV_per_atom": 4, "cohesive_energy_eV_per_atom": 2.99, "band_gap_eV": 1.55, "gap_is_direct": false, "least_direct_gap_eV": 2.03, "density_g_per_cm3": 6.33, "volume_Å3_per_atom": 24.72, "magnetic_order": "none", "formation_energy_with_spin_orbit_eV_per_atom": -1.064, "band_gap_with_spin_orbit_eV": 1.54, "least_direct_gap_with_spin_orbit_eV": 2.03, "dimensions_of_bonding": 3, "is_polar": true, "nearest_neighbours_Å": {"Tl–O": 2.33, "K–O": 2.68, "Rb–O": 2.79}, "neighbours": {"Rb": "3 O (2 at 2.79 and 1 at 2.85 Å) [RbO₃, with angles of 82 and 92°]", "K": "3 O (2 at 2.68 and 1 at 2.75 Å) [KO₃, with angles of 86 and 97°]", "Tl1": "3 O (1 at 2.33 and 2 at 2.44 Å) [TlO₃ trigonal pyramid]", "Tl2": "3 O (1 at 2.34 and 2 at 2.43 Å) [TlO₃ trigonal pyramid]", "O1": "3 Tl (1 at 2.33 and 2 at 2.43 Å), 1 K at 2.75 Å and 2 Rb at 2.79 Å [OTl₃KRb₂ octahedron, angles 82 to 98°]", "O2": "3 Tl (1 at 2.34 and 2 at 2.44 Å), 2 K at 2.68 Å and 1 Rb at 2.85 Å [OTl₃K₂Rb octahedron, angles 85 to 97°]"}, "shortest_distances_of_other_pairs_Å": {"Tl–Tl": 3.49, "K–Tl": 3.57, "Rb–Tl": 3.65, "Rb–Rb": 3.66, "K–K": 3.66, "Rb–K": 3.75}, "lowest_mixture_of_other_formulas": [{"formula": "KTlO", "space_group": "C2/m", "share_of_atoms": 0.5, "formation_energy_eV_per_atom": -1.102, "structure_is_from": "the Materials Project"}, {"formula": "RbTlO", "space_group": "C2/m", "share_of_atoms": 0.5, "formation_energy_eV_per_atom": -1.078, "structure_is_from": "the Materials Project"}], "energy_above_that_mixture_meV_per_atom": 4}, "notes_on_the_results": {"notes": ["Through its 3 O, each Tl shares edges with 2 Tl, and corners with 2 Tl (Tl–O–Tl 97 to 98°). That count leaves out Rb and K.", "The strongest bonds, judged by their lengths, form a three-dimensional network only if contacts that aren't among the listed neighbours are counted too, of which the shortest is Rb–Tl at 3.84 Å.", "No moments survive from a start with parallel spins.", "The band gap is indirect, from a point near k = (0, 0.34, 0) to a point near k = (1.21, 0, −0.36). The least direct gap lies at a point near k = (1.21, 0, −0.38). Here k is in the reciprocal axes of the conventional cell."]}, "run_times": {"relaxation_and_ground_state": ["The learned potential PET-MAD, first guess at the structure, which DFT may not use (6 atoms): 15 s on 4 vCPUs (AMD EPYC).", "Our DFT code, r²SCAN single point, 3 runs (6 atoms): from 3 s (36 k-points) to 11 s (240 k-points) on 4 vCPUs, summing to 24 s.", "Our DFT code, r²SCAN relaxation (6 atoms, 80 k-points, 6 steps): 13 s on 4 vCPUs (Intel Xeon).", "Our DFT code, r²SCAN single point with band energies, 3 runs (6 atoms, 80 k-points): from 10 s (bands at 17 k-points) to 23 s (bands at 142 k-points) on 4 vCPUs (Intel Xeon), summing to 46 s.", "Our DFT code, r²SCAN+SOC single point with band energies (6 atoms, 36 k-points, bands at 14 k-points): 8 s on 4 vCPUs (AMD EPYC).", "Together these used 7.1 vCPU-minutes."]}}